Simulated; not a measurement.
{"formula": "Mg3RhGa3", "space_group": "C2/m", "property": "Bader charges", "method": {"name": "r²SCAN, with Bader's analysis of the density", "program": "our DFT code", "known_error": "In our tests on over 100 crystals, our DFT code's and VASP's mean charges of an element differed by 0.01 e in the median, and by about 0.3 e at most, in perchlorates, where our DFT code's match a calculation with all the electrons."}, "notes": ["Sites are numbered by element in the order of the structure's list, and are given only where an element's atoms differ by 0.05 e or more.", "A Bader charge is not an oxidation state: in a salt it's usually smaller, and in an alloy it also counts how the atoms share the space.", "Our own script averages the atoms' charges, and gives any maximum of the density on a bond between two like atoms of a non-metal or metalloid to those atoms.", "Electrons between the atoms, as in an electride, count as an atom's unless the density has a maximum there."], "values": {"mean_charges_e": {"Mg": 1.54, "Rh": -1.82, "Ga": -0.94}, "charges_of_unlike_sites_e": {"Mg1": 1.57, "Mg2": 1.52, "Mg3": 1.54, "Ga1": -0.12, "Ga2": -1.39, "Ga3": -1.29}, "mean_basin_volumes_Å3": {"Mg": 6.9, "Rh": 27.4, "Ga": 26.5}}, "structure": {"cell": {"a": 10.024, "b": 3.687, "c": 14.425, "beta": 106.69}, "sites": [["Mg", "4i", 0.0091, 0, 0.375], ["Mg", "4i", 0.1186, 0, 0.9216], ["Mg", "4i", 0.2513, 0, 0.2413], ["Rh", "4i", 0.2753, 0, 0.6224], ["Ga", "4i", 0.3566, 0, 0.4699], ["Ga", "4i", 0.3917, 0, 0.9238], ["Ga", "4i", 0.4765, 0, 0.7729]], "relaxed_in": "r²SCAN", "starting_structure": "a calculated one from the Alexandria database"}, "ground_state": {"method": "r²SCAN", "program": "our DFT code", "energy_above_hull_meV_per_atom": 55, "magnetic_order": "none"}, "run_times": {"this_property": ["Our DFT code, r²SCAN single point with Bader charges (14 atoms, 405 k-points): 14 s on 16 vCPUs (AMD EPYC)."]}}